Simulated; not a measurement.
{"formula": "Sc3Mg3Pt2", "space_group": "P-62m", "property": "optical response and colour of a metal", "method": {"name": "r²SCAN", "program": "dft", "known_error": "In our tests on 21 metals, its reflectance near 633 nm missed the measured one by 4 percentage points in the median, but by 19 to 28 in copper, TiN and AuAl₂, and in an earlier test by 38 in VN."}, "notes": ["The spectrum is that of independent particles, without local fields or spin–orbit coupling. The free electrons' damping isn't calculated, but taken as 0.1 eV. The transitions between bands are smeared by 0.1 eV, and their lifetimes, which would smooth peaks and dips, are left out.", "A reflectance is a flat surface's at normal incidence, and the colour is that of its mirror reflection in daylight. They and ε are means over polarisations. The film is free-standing and has that mean ε, and the sunlight is AM1.5G. The sphere is far smaller than the wavelength, and a value for a range is a mean over photon energy.", "The lowest plasmon is taken as the first energy at which ε₁ rises through zero with an ε₂ under 2, or under 5 if that zero is sharp. The strongest peak of energy loss can lie far higher. Over 8 eV ε₁ often grazes zero, so the plasmon can be many eV wide, and another zero could have counted. Its energy hasn't been tested against measurement."], "structure": {"cell": {"a": 7.488, "c": 3.365}, "sites": [["Sc", "3f", 0.4287, 0, 0], ["Mg", "3g", 0.7675, 0, 0.5], ["Pt", "2d", "1/3", "2/3", 0.5]], "relaxed_in": "r²SCAN", "starting_structure": "a calculated one, made by putting other elements into a structure from the Materials Project or the Crystallography Open Database and relaxing it with the learned potential PET-OMat"}, "values": {"unscreened_plasma_energy_of_free_electrons_eV": 3.56, "least_unscreened_plasma_energy_over_polarisations_eV": 3.3, "polarisation_of_plasmon_and_onset": "across c", "lowest_plasmon_eV": 12.28, "interband_onset_eV": null, "reflectance_percent": {"450 nm": 55, "550 nm": 61, "633 nm": 65, "650 nm": 66}, "permittivity_at_633_nm": {"ε1": -10, "ε2": 16}, "interband_ε2": {"0.5 eV": 89, "0.75 eV": 69, "1 eV": 37, "1.25 eV": 28, "1.5 eV": 25, "2 eV": 15, "3 eV": 7.1, "5 eV": 6.7}, "plasmonic_quality_−ε1/ε2_at_633_nm": 0.62, "colour_CIELAB": {"L*": 83, "a*": 0, "b*": 7, "C*": 7}, "sunlight_absorbed_by_an_opaque_piece_percent": 36, "daylight_through_a_10_nm_film_percent": 30, "width_of_hyperbolic_range_eV": 0.0, "absorption_of_a_small_sphere_in_water_um2_per_um3": {"400 to 700 nm": 25, "700 to 1350 nm": 4.9}, "mean_interband_ε2_from_800_to_2500_nm": 46}, "ground_state": {"method": "r²SCAN", "program": "dft", "energy_above_hull_meV_per_atom": 25, "magnetic_order": "none"}, "notes_on_the_results": {"notes": ["The free electrons' plasma energy is 3.56 eV (3.7 across c and 3.3 along c). The plasmon is given for light polarised across c, where the crystal conducts best. That polarisation's ε₁ first rises through zero at 3.78 eV, but with an ε₂ of 5.8 that is too damped to count as a plasmon. The lowest zero that is sharp, or has little loss, is the plasmon at 12.28 eV.", "Up to 8 eV, the mean ε₂ of the transitions between bands has a local peak of 8.8 at 4.3 eV. For light polarised across c, the ε₂ of the transitions between bands is already over 1 at 0.3 eV, the lowest energy that is looked at, so no onset is given. A clear window, in which it stays under 1 just above the plasmon, is looked for only where the plasmon lies under 5 eV.", "At 633 nm, by axis, ε is −7.8 + 17i across c and −15 + 14i along c. Depending on the polarisation, it reflects 62% across c and 73% along c, a contrast of 11 points.", "The absorption of a small sphere of it in water has no strong, clear peak between 0.5 and 5 eV, but rises to 78 μm² per μm³ by 5 eV. The sphere's plasmon needs ε₁ near −3.5 and a small ε₂.", "From 3.78 eV to 4.31 eV, ε₁ is negative for one polarisation and positive for another, and that is the widest of several such stretches. But to count as hyperbolic it has to be larger in size than ε₂ in both, and no such range is 0.05 eV wide. Within that stretch it comes nearest at 3.96 eV, where ε is 1.0 + 6.9i across c and −1.9 + 9.1i along c."]}, "run_times": {"this_property": ["r²SCAN single point with independent-particle optics (8 atoms, 468 k-points, 124 bands, k·p interpolation between the k-points): 1.7 min on 4 vCPUs (AMD EPYC)."]}}